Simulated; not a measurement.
{"property": "core-level binding energies and their shifts (XPS)", "surface": "Si(100)-(2×1), with one H on each dimer atom", "species": "What this step leaves on the surface.", "step": "Ligand's swap with surface hydrogen, on Si(100)-(2×1), with one H on each dimer atom: Hf(NEtMe)₄ swaps NEtMe for the hydrogen of Si–H", "equation": "Si–H* + Hf(NEtMe)₄ → Si–NEtMe* + HfH(NEtMe)₃", "notation": "A star marks what is bound to the surface. NEtMe is ethylmethylamido.", "molecules": ["Hf(NEtMe)₄, tetrakis(ethylmethylamido)hafnium (TEMAH)"], "structure_from": "r²SCAN+rVV10 in our DFT code relaxed it, after a search with a learned potential. In that functional the step's energy is +0.43 eV, where a negative one is downhill. That doesn't show that the step occurs, and the product may have lower forms.", "series": ["Core levels after a step on several surfaces: Hf(NEtMe)₄ swaps NEtMe for the hydrogen of X–H, changing the surface", "Core levels after a step on Si(100)-(2×1), with one H on each dimer atom: M(NEtMe)₄ swaps NEtMe for the hydrogen of Si–H, changing the central atom M", "Core levels after a step on Si(100)-(2×1), with one H on each dimer atom: HfL₄ swaps L for the hydrogen of Si–H, changing the ligand L"], "slab": "The slab was cut from the bulk crystal, with 7 atomic layers and an H-capped back. The lowest 2 layers and their H are held. Here its cell has 56 Si, 31 H, 3 C and N in all, on 1.18 nm², which makes 0.85 of the added species per nm². This is the flat monohydride, whereas a wafer that was last cleaned in HF is rougher and richer in H.", "definition": "A binding energy is the energy that takes one electron out of that atom's core shell, with the other electrons relaxed and the nuclei held, as in the main line of an X-ray photoelectron spectrum (XPS). It counts from the clean face's vacuum level, with the substrate's own lines held where they are on the clean face, as spectra are aligned in practice. A measured spectrum counts from the sample's Fermi level, and so lies several eV lower, so it's the distances between the lines here, the substrate's included, that compare with one. A shift is this line less the other, so that a positive one is a higher binding energy. Its initial-state part is the change in the depth of the shell's Kohn–Sham level without a hole, and its final-state part is the rest, which is negative where the hole is better screened. Satellites, multiplets and vibrations are left out.", "method": "Plane-wave PAW DFT in VASP 6.6.1, in r²SCAN, HSE06 and PBEsol, all on that one structure, with a cutoff of 450 eV, real-space projectors, Gaussian smearing of 0.05 eV, a shifted 2×2 mesh, and the Coulomb kernel cut off across the vacuum. The PAW files are Si_GW, H, C and N_GW. Each energy is the difference of two self-consistent total energies, with and without the hole (ΔSCF). The hole is spherical and has no spin, and the rest of the core is frozen. The runs have no spin. The electron leaves the slab. Our own classical correction turns the thin slab, with a hole in every cell, into a thick solid with one hole. It treats the hole as a charge in a layered dielectric (after Komsa and Pasquarello, Phys. Rev. Lett. 110, 095505, 2013), whose permittivity is the slab's own answer to a field in r²SCAN. With a hole the bands' fillings are held, with few or no empty bands, so VASP's warnings of too few bands and of their order are expected. The energy is minimised until a step gains under 3 meV, or for at most 16 steps (twice, if those still gain over 30), in PBEsol from the ground state's orbitals, and then in each other functional from the last one's. That aims at the state which grows out of the ground state, though where the hole pulls an empty level down, electrons can drift into it. HSE06 took one point of that mesh, plus r²SCAN's change from there to the whole mesh. Charges are Bader's, from critic2, and count the hole's own. They're only a rough guide to a shift, since a hole makes its atom's basin swell, and the border between two atoms of one element moves easily. So a species' gain of Bader electrons overstates what the hole draws from the slab, most of all where its atom is bonded to the surface. A bond here is a distance within about 0.4 Å of the sum of two covalent radii.", "scale": "The calculation gives only differences, so each functional is made to match one measured line of each element, which no shift depends on: N 1s at 405.52 eV in NH3 gas (as given by Jana and Herbert, 2023); C 1s at 290.84 eV in CH4 gas (as given by Wang and Chong, 2025); Si 2p3/2 at 107.1 eV in SiH4 gas (our estimate from the 107.3 eV that Ozaki et al., 2016 give for Si 2p, which we take for the doublet's centre).", "known_errors": "Our lab check was on bare and ended faces of Si, Ge, diamond and SiC, small organic molecules on Si and Ge, and bare III–V faces. r²SCAN missed 31 measured shifts between two lines of one element in one sample by 0.12 eV on average, or 25% of their mean size (HSE06 by 0.12 eV and PBEsol by 0.14 eV), and by 0.6 at most, and had the right sign in 24 of the 25 of 0.2 eV or more. It missed 6 distances between lines of unlike elements by 0.17 eV on average, or 0.06% (HSE06 by 0.16 eV and PBEsol by 0.24 eV), and by 0.3 at most. In a change of those from one species or surface to another it missed by 0.23 eV, or 25% of the changes' mean size. That met our own marks. On the molecules by which we chose the PAW files, r²SCAN's shifts differed on average from those of all-electron PySCF, whose whole core relaxes, by 0.04 eV for N (1%; 8 molecules; 0.02 eV in the final-state part alone), 0.05 eV for C (1%; 10 molecules; 0.03 eV in the final-state part alone) and 0.18 eV for Si (7%; 6 molecules; 0.11 eV in the final-state part alone). In tests on a few insulators and semiconductors, a line moved by 0.03 eV on average and 0.16 at most with the holes twice as far apart, at the same coverage (21 holes, in PBEsol); by 0.03 eV on average and 0.10 at most with a thicker slab (9 holes, in PBEsol); by 0.01 eV on average and 0.08 at most with a finer k-mesh (15 holes, in PBEsol); by 0.03 eV on average and 0.13 at most with a cutoff of 600 eV and exact projectors (9 holes, in r²SCAN). No shift of a surface species from a free molecule was checked against measurements, and such a one also has the error of the face's vacuum level. The lines are for this coverage, and include the field of the species in the other cells. In three PBEsol tests outside metals, a quarter of the coverage moved a line by 0.14 to 0.37 eV, or 14 to 27% of the species' change to the vacuum level. A line also depends on its structure: bonds 0.02 Å shorter moved one molecule's Hf 4f by 0.22 eV.", "substrate": {"about": "Its own lines are of a hole on one atom near the clean slab's middle, which is only 4 Å under its outermost atoms, moved by their initial-state shifts to the mean of that element's atoms there.", "binding_energy_eV": {"Si 2p3/2": {"r²SCAN": 103.85, "HSE06": 103.91, "PBEsol": 103.99}}, "standard_deviation_of_those_atoms'_levels_in_r²SCAN_eV": {"Si": 0.17}, "electronic_permittivity_in_the_slab's_middle_in_r²SCAN": 11.2, "change_of_the_vacuum_level_from_the_clean_face's_in_r²SCAN_eV": -0.3}, "lines": [{"line": "N 1s", "atom": "N1", "which_is": "N in C3H8N, bonded to 2 C, and to Si of the surface", "atoms_like_it_with_itself": 1, "bond_lengths_ang": {"C": [1.46, 1.46], "surface Si": [1.73]}, "height_over_the_clean_face's_outermost_heavy_atom_ang": 1.7, "binding_energy_eV": {"r²SCAN": 402.7, "HSE06": 402.68, "PBEsol": 402.83}, "shifts": [{"from": "free Hf(NEtMe)4's N bonded to 2 C and Hf", "eV": {"r²SCAN": -0.05, "HSE06": -0.13, "PBEsol": -0.1}, "initial-state_part_in_r²SCAN_eV": 1.21, "final-state_part_in_r²SCAN_eV": -1.26}], "in_r²SCAN": {"bader_charge_without_and_with_the_hole_e": [-1.54, -1.35], "species'_gain_of_bader_electrons_with_the_hole": 0.25, "correction_for_the_hole's_images_already_included_eV": 2.72}}, {"line": "C 1s", "atom": "C2", "which_is": "C in C3H8N, bonded to 2 H, N and C", "atoms_like_it_with_itself": 1, "bond_lengths_ang": {"H": [1.1, 1.1], "N": [1.46], "C": [1.52]}, "height_over_the_clean_face's_outermost_heavy_atom_ang": 1.9, "binding_energy_eV": {"r²SCAN": 290.15, "HSE06": 290.15, "PBEsol": 290.12}, "shifts": [{"from": "free Hf(NEtMe)4's C bonded to 2 H, N and C", "eV": {"r²SCAN": -0.67, "HSE06": -0.71, "PBEsol": -0.72}, "initial-state_part_in_r²SCAN_eV": 0.74, "final-state_part_in_r²SCAN_eV": -1.41}], "in_r²SCAN": {"bader_charge_without_and_with_the_hole_e": [0.37, -0.75], "species'_gain_of_bader_electrons_with_the_hole": 0.18, "correction_for_the_hole's_images_already_included_eV": 2.81}}, {"line": "C 1s", "atom": "C3", "which_is": "C in C3H8N, bonded to 3 H and N", "atoms_like_it_with_itself": 1, "bond_lengths_ang": {"H": [1.09, 1.09, 1.1], "N": [1.46]}, "height_over_the_clean_face's_outermost_heavy_atom_ang": 2.7, "binding_energy_eV": {"r²SCAN": 290.22, "HSE06": 290.2, "PBEsol": 290.16}, "shifts": [{"from": "free Hf(NEtMe)4's C bonded to 3 H and N (the mean of 4 such atoms, at 290.79 eV in r²SCAN, which lie from 290.73 to 290.92)", "eV": {"r²SCAN": -0.57, "HSE06": -0.61, "PBEsol": -0.6}, "initial-state_part_in_r²SCAN_eV": 0.58, "final-state_part_in_r²SCAN_eV": -1.15}], "in_r²SCAN": {"bader_charge_without_and_with_the_hole_e": [0.37, -0.77], "species'_gain_of_bader_electrons_with_the_hole": 0.18, "correction_for_the_hole's_images_already_included_eV": 2.94}}, {"line": "C 1s", "atom": "C4", "which_is": "C in C3H8N, bonded to 3 H and C", "atoms_like_it_with_itself": 1, "bond_lengths_ang": {"H": [1.09, 1.09, 1.09], "C": [1.52]}, "height_over_the_clean_face's_outermost_heavy_atom_ang": 3.2, "binding_energy_eV": {"r²SCAN": 289.49, "HSE06": 289.48, "PBEsol": 289.48}, "shifts": [{"from": "free Hf(NEtMe)4's C bonded to 3 H and C", "eV": {"r²SCAN": -0.61, "HSE06": -0.63, "PBEsol": -0.63}, "initial-state_part_in_r²SCAN_eV": 0.51, "final-state_part_in_r²SCAN_eV": -1.12}], "in_r²SCAN": {"bader_charge_without_and_with_the_hole_e": [0.0, -1.12], "species'_gain_of_bader_electrons_with_the_hole": 0.13, "correction_for_the_hole's_images_already_included_eV": 3.07}}, {"line": "Si 2p3/2", "atom": "Si5", "which_is": "surface Si bonded to 3 Si, and to N of the species", "atoms_like_it_with_itself": 1, "bond_lengths_ang": {"Si": [2.36, 2.38, 2.41], "species N": [1.73]}, "height_over_the_clean_face's_outermost_heavy_atom_ang": 0.0, "binding_energy_eV": {"r²SCAN": 104.38, "HSE06": 104.44, "PBEsol": 104.45}, "shifts": [{"from": "the substrate's own line", "eV": {"r²SCAN": 0.53, "HSE06": 0.53, "PBEsol": 0.46}, "initial-state_part_in_r²SCAN_eV": 0.23, "final-state_part_in_r²SCAN_eV": 0.3}], "in_r²SCAN": {"bader_charge_without_and_with_the_hole_e": [0.92, -0.27], "correction_for_the_hole's_images_already_included_eV": 2.43}}], "agreement_of_the_functionals": {"shifts_whose_sign_they_agree_on": 4, "shifts_whose_sign_they_disagree_on": 0, "other_shifts_within_0.1_eV_of_zero_in_one_or_more": 1, "their_mean_span": "0.05 eV, or 11% of the shifts' mean size"}, "clean_face's_top_atoms'_binding_energies_in_r²SCAN_eV": ["Si bonded to H and 3 Si, 0.0 Å deep: 104.12", "Si bonded to 4 Si, 1.2 Å deep: 103.87"], "structure": {"about": "In Å, with z along the outward normal. The atoms with lines are numbered, and the rest of the species and the slab's nearest atoms follow.", "cell_ang": [[10.872, 0.0, 0.0], [0.0, 10.872, 0.0], [0.0, 0.0, 23.0]], "atoms": ["N1 0.00 0.00 0.00", "C2 -0.78 1.22 0.20", "C3 -0.21 -1.00 1.03", "C4 -0.42 1.97 1.47", "Si5 0.32 -0.49 -1.63", "H 0.65 2.19 1.49", "H -0.67 1.40 2.37", "H -0.97 2.91 1.51", "H -1.86 0.98 0.21", "H -0.62 1.87 -0.66", "H 0.22 -0.68 1.99", "H 0.28 -1.94 0.76", "H -1.28 -1.21 1.19", "Si 1.20 1.30 -2.90", "Si -1.50 -1.39 -2.88", "H -3.13 2.93 -0.27", "Si 2.00 -2.21 -1.69", "H 2.41 -2.60 -0.31", "H 2.61 2.62 -0.29", "H -2.84 -2.84 -0.29", "H -0.37 5.59 -0.28", "Si -3.48 3.27 -1.68", "Si -1.68 4.18 -2.90", "Si 2.48 0.02 -4.39", "Si -0.24 -2.69 -4.38"]}, "run_times": ["the ground state of a slab in VASP, in PBEsol and then r²SCAN, with its answer to a field (91 atoms): 499 s on 16 vCPUs (Intel Xeon).", "the ground state of a slab in VASP, in PBEsol and then r²SCAN and then HSE06 (91 atoms): 551 s on 16 vCPUs (Intel Xeon).", "a core hole of a slab in VASP, in PBEsol and then r²SCAN, 5 runs (91 atoms): 193 to 282 s each on 16 vCPUs (AMD EPYC, Intel Xeon).", "a core hole of a slab in VASP, in PBEsol and then r²SCAN and then HSE06, 5 runs (91 atoms): 526 to 621 s each on 16 vCPUs (AMD EPYC)."]}